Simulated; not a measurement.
{"formula": "RhPdGe2", "space_group": "P2_1/m", "property": "relaxed structure and formation energy", "method": {"name": "r²SCAN", "program": "dft", "known_error": "On alloys and other crystals with few anions or none in our tests, it missed measured formation enthalpies by 0.05 eV per atom and volumes by 1.5% on average. Its competing phases and elements may have used any of our builds. Put on one zero, their energies agreed within 0.13 meV per atom in nine of ten, but about one magnetic run in fifty ended in another state."}, "notes": ["A learned potential took the relaxation's first steps, and DFT finished it. No distortion of lower symmetry was looked for, except any that an order of spins or orbitals brings, so the crystal may be unstable against one.", "The hull is built from a list of measured and predicted phases of these elements, in the same method. Most of those were relaxed by a learned potential and then loosely by DFT, which in a few left the potential's cell as it was.", "In our tests the cohesive energies of 22 transition metals missed by 0.4 eV per atom on average, and a compound carries its elements' errors in proportion.", "The states at the Fermi level are averaged over about 0.1 eV.", "A label such as Ge1 counts that element's sites, in the structure's order.", "The formation energy is relative to fcc Rh, fcc Pd (ferromagnetic in r²SCAN, unlike the real metal; the moments lower that metal by about 10 meV per Pd atom) and diamond Ge."], "values": {"formation_energy_eV_per_atom": -0.51, "energy_above_hull_meV_per_atom": 0, "cohesive_energy_eV_per_atom": 4.84, "band_gap_eV": 0.0, "states_at_fermi_level_per_eV_per_atom": 0.33, "unenhanced_sommerfeld_coefficient_mJ_per_K2_per_mol_of_atoms": 0.78, "density_g_per_cm3": 9.43, "volume_Å3_per_atom": 15.61, "magnetic_order": "none", "dimensions_of_bonding": 3, "is_polar": false, "nearest_neighbours_Å": {"Rh–Ge": 2.43, "Pd–Ge": 2.51}, "neighbours": {"Rh": "6 Ge at 2.43 to 2.59 Å, 2 Pd at 2.89 and 2.91 Å and 2 Rh at 3.04 Å", "Pd": "6 Ge (1 at 2.51, 2 at 2.55 and 3 at 2.64 Å), 2 Rh at 2.89 and 2.91 Å and 2 Pd at 3.04 Å", "Ge1": "3 Rh (2 at 2.48 and 1 at 2.59 Å), 3 Pd (1 at 2.51 and 2 at 2.64 Å) and 2 Ge at 2.82 Å", "Ge2": "3 Rh (1 at 2.43 and 2 at 2.54 Å) and 3 Pd (2 at 2.55 and 1 at 2.64 Å)"}, "lowest_mixture_of_other_formulas": [{"formula": "Rh3PdGe4", "space_group": "Pm", "share_of_atoms": 0.5, "formation_energy_eV_per_atom": -0.545, "structure_is_from": "OQMD"}, {"formula": "RhPd3Ge4", "space_group": "Pm", "share_of_atoms": 0.5, "formation_energy_eV_per_atom": -0.469, "structure_is_from": "OQMD"}], "energy_above_that_mixture_meV_per_atom": -4}, "structure": {"cell": {"a": 5.637, "b": 3.508, "c": 6.315, "beta": 90.48}, "sites": [["Rh", "2e", 0.002, 0.25, 0.3033], ["Pd", "2e", 0.5028, 0.25, 0.1963], ["Ge", "2e", 0.1758, 0.25, 0.9252], ["Ge", "2e", 0.7011, 0.25, 0.5767]], "relaxed_in": "r²SCAN", "before_relaxation": {"source": "a calculated one from the Open Quantum Materials Database", "space_group": "P2_1/m", "cell": {"a": 5.795, "b": 3.423, "c": 6.461, "beta": 90.87}, "sites": [["Rh", "2e", 0.0029, 0.25, 0.3035], ["Pd", "2e", 0.5029, 0.25, 0.195], ["Ge", "2e", 0.1777, 0.25, 0.9322], ["Ge", "2e", 0.7014, 0.25, 0.5684]]}}, "notes_on_the_results": {"notes": ["Another structure of this formula, one from OQMD in space group Pmc2_1, lies 4 meV per atom below the crystal, which counts as a tie, and has nearly the same volume.", "No lower state came from starting with parallel spins."]}, "run_times": {"relaxation_and_ground_state": ["The learned potential PET-MAD, first guess at the structure, which DFT may not use (8 atoms): 7 s on 4 vCPUs (AMD EPYC).", "r²SCAN single point, 4 runs (8 atoms): from 10 s (240 k-points, light settings) to 33 s (240 k-points, spin-polarised, light settings) on 4 vCPUs (Intel Xeon), summing to 73 s.", "r²SCAN single point (8 atoms, 672 k-points): 8 s on 16 vCPUs (AMD EPYC).", "r²SCAN relaxation, 2 runs (8 atoms, 6 steps): 18 s (288 k-points) and 23 s (672 k-points) on 16 vCPUs (Intel Xeon).", "r²SCAN single point with band energies (8 atoms, 360 k-points, bands at 486 k-points): 12 s on 16 vCPUs (Intel Xeon).", "Together these used 22 vCPU-minutes."]}}